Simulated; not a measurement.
{"material": "amorphous SiO₂/largely crystalline HfO₂ with an oxide layer of 50% Cs and 50% Nb", "family": "dipole layers between amorphous silica and largely crystalline hafnia", "design": {"dopant": "Cs", "codopant": "Nb", "share": 50}, "added_cations_1e14_per_cm2": {"Cs": 3.63, "Nb": 3.63}, "method": "Learned potentials made this structure. NEP89 quenched the two films, and PET-MAD relaxed them, and then, with every mass set to 25 u, melted the middle of the stack at 5000 K, held it at 3200 K for 4.5 ps, cooled it to 1400 K in 9 ps and then to 100 K, and relaxed it. r²SCAN at 500 eV (PAW, Γ point, dipole correction) then relaxed it for up to 12 steps, towards 0.12 eV/Å. Atoms tagged 0 stayed where the potentials put them, and those tagged 2 moved as one body. The undoped stacks' and crystalline oxides' values were calculated beforehand in the DFT code, with the same PAW files. A threshold shift is the vacuum step of a blank, which is the same stack with a layer of HfO₂, less this stack's.", "check_against_measurements": "This method missed its check: for six elements, differences between mean shifts were 0.32 V off, where 0.25 was allowed and predicting no change gives 0.44. That supports a large change's direction, and not its size. The other quantities are unchecked. No measured shift was compared for Cs. No measured shift was compared for Nb.", "limits": "There is no silicon channel, gate metal or fixed charge, and the layer was put at the interface by hand. The potentials have no explicit long-range electrostatics. PET-MAD's energies favour large dipoles more than r²SCAN's do, so it probably exaggerates differences between layers. The slab's free faces can set its gap. The melt's height is fixed by an assumed volume for each oxide, which the added thickness mostly repeats.", "note": "This is one small glass. Its step scatters from glass to glass by 0.6 to 1.2 V, depending on the layer, so only the mean of many is a prediction. A state's shares are as the DFT code divides it among the atoms, and another division would give other shares.", "zero_of_the_shifts": "The blank only adds HfO₂ to HfO₂, which should shift nothing, yet its vacuum step lies 0.26 ± 0.05 V from that of the stack with no layer, for an unknown cause. So the zero of these shifts is unsure by about that much, and those from the blank were mostly more negative than the measured ones.", "threshold_shift_of_all_cells_V": {"mean": -1.12, "standard_error": 0.103, "cells": 126, "mean_from_the_stack_with_no_layer": -0.86}, "r2SCAN": {"vacuum_step_hafnia_less_silica_eV": -0.169, "slab_gap_eV": 3.08, "highest_filled_state_shares": {"O": 0.95, "Si": 0.0, "Hf": 0.05, "Cs": 0.0, "Nb": 0.0}, "lowest_empty_state_shares": {"O": 0.33, "Si": 0.02, "Hf": 0.03, "Cs": 0.0, "Nb": 0.62}, "threshold_shift_V": -1.475, "largest_force_left_eV_per_angstrom": 0.112, "dopants": {"Cs": {"effective_coordination_number": 6.11, "oxygen_bond_angstrom": 3.166, "share_of_its_oxygens_on_Si": 0.43, "share_of_its_oxygens_on_Hf": 0.52}, "Nb": {"effective_coordination_number": 4.5, "oxygen_bond_angstrom": 1.908, "share_of_its_oxygens_on_Si": 0.21, "share_of_its_oxygens_on_Hf": 0.68}}, "Si_O_Si_bridges": 45, "oxygens_on_one_Si": 6, "O_O_bonds": 0}, "structure_from_the_learned_potentials": {"cell_angstrom": [10.5, 10.5, 30.0], "elements": "O Si Si O O Si Si O O Si O O Si O O O O O Si O O O O O O O O O Si O O Si O O O Si Si O O O Si O O O Si O O Si O O Si Si Si O Si O O O O Si O O Si Si Si O Si Si O O O O O O Hf O Hf Hf O O O O Hf Hf O Hf O O O O O O Hf Hf O O Hf Hf O O Hf O O Hf Hf O O O O Hf Hf O O Hf O O Hf O O O O O Hf O O Hf O Hf O Hf O O O O Hf O O O Hf O O O O Hf Cs O Nb Cs O O O O O O O O O Nb Cs O Nb O Cs Nb", "tags": "01110100000101101000111101010101000000001111011110100011100101011101100111221122212122111222121122112212222111121121112212121211122222121122112111111111111111111111", "positions_angstrom": [[0.079, 10.281, 7.625], [9.895, 2.631, 10.244], [8.403, 7.033, 12.385], [0.695, 3.508, 9.746], [1.404, 2.57, 7.421], [7.017, 3.264, 9.059], [5.028, 10.358, 6.989], [2.867, 2.865, 5.311], [10.083, 4.404, 7.644], [9.795, 4.608, 6.033], [2.537, 8.238, 8.393], [8.503, 3.247, 9.714], [1.362, 2.436, 5.799], [1.313, 8.807, 12.726], [6.408, 10.122, 10.748], [9.0, 10.304, 5.466], [7.744, 8.444, 11.881], [5.268, 10.115, 8.568], [1.043, 3.939, 8.221], [8.203, 4.44, 5.682], [0.48, 9.038, 10.076], [7.839, 5.829, 11.459], [1.997, 1.489, 11.846], [1.43, 6.951, 10.41], [4.459, 1.349, 6.685], [10.462, 0.504, 13.339], [0.972, 0.906, 5.409], [6.541, 7.443, 9.857], [0.024, 10.211, 5.987], [3.868, 3.32, 11.285], [4.045, 9.175, 6.456], [5.454, 0.587, 9.861], [6.815, 3.069, 7.465], [0.403, 8.743, 5.466], [2.076, 5.134, 7.826], [9.358, 0.05, 8.677], [3.682, 5.298, 8.048], [0.218, 3.483, 5.272], [10.279, 6.094, 5.583], [7.656, 1.917, 5.346], [6.5, 5.94, 10.551], [1.421, 9.949, 15.24], [9.927, 7.304, 12.004], [4.063, 0.82, 10.594], [0.621, 7.326, 6.206], [3.732, 5.373, 9.662], [4.366, 1.509, 13.209], [7.299, 8.82, 10.358], [8.47, 9.309, 9.33], [2.228, 7.192, 5.995], [0.522, 9.591, 13.976], [4.264, 2.882, 6.157], [7.805, 0.562, 6.211], [8.265, 0.832, 7.756], [0.702, 1.813, 12.712], [6.18, 2.026, 9.686], [6.462, 4.752, 9.446], [6.435, 10.212, 6.207], [4.238, 3.925, 7.414], [3.862, 4.919, 11.22], [4.31, 6.599, 7.294], [2.776, 5.366, 12.383], [3.308, 7.849, 7.004], [3.631, 1.783, 11.857], [1.13, 7.888, 9.057], [9.907, 1.082, 9.782], [7.058, 3.302, 5.894], [0.687, 8.052, 11.411], [5.254, 5.712, 11.592], [5.545, 3.432, 5.277], [0.199, 7.421, 7.791], [10.037, 2.578, 11.864], [9.864, 7.314, 20.969], [9.774, 8.725, 14.562], [4.308, 3.834, 23.202], [0.426, 3.837, 24.676], [6.327, 8.937, 17.582], [3.548, 0.404, 19.15], [5.724, 5.589, 22.719], [3.194, 5.584, 22.914], [2.868, 0.333, 24.724], [9.769, 2.335, 19.102], [6.972, 2.083, 24.302], [0.858, 5.465, 20.542], [8.445, 5.584, 22.914], [6.973, 9.083, 24.302], [1.804, 3.732, 20.516], [4.453, 2.164, 18.978], [5.407, 5.191, 15.931], [8.117, 7.333, 24.726], [5.677, 3.837, 24.674], [5.721, 2.087, 22.717], [0.838, 6.31, 17.089], [1.723, 9.082, 24.304], [7.087, 3.663, 20.626], [4.886, 5.238, 18.874], [1.722, 5.583, 24.305], [4.309, 7.334, 23.203], [2.0, 0.594, 17.839], [7.553, 6.065, 19.767], [1.722, 2.083, 24.302], [0.427, 0.337, 24.675], [9.527, 0.261, 17.433], [9.56, 3.834, 23.202], [9.559, 7.336, 23.202], [0.426, 7.339, 24.678], [0.472, 2.088, 22.719], [7.427, 4.132, 17.723], [9.66, 0.473, 20.992], [3.499, 7.051, 19.213], [8.973, 7.458, 19.173], [3.195, 9.083, 22.914], [5.03, 7.454, 17.778], [8.564, 4.05, 19.42], [8.118, 0.333, 24.725], [4.604, 3.828, 21.161], [0.855, 9.671, 17.2], [7.78, 9.141, 19.033], [2.867, 7.331, 24.727], [3.194, 2.086, 22.913], [2.017, 5.744, 18.661], [8.444, 9.085, 22.914], [5.829, 5.378, 20.708], [2.868, 3.833, 24.728], [4.627, 7.013, 20.88], [9.558, 0.335, 23.201], [4.564, 0.474, 21.006], [0.673, 2.169, 20.663], [1.962, 7.911, 17.097], [4.308, 0.335, 23.201], [5.676, 0.338, 24.675], [0.474, 5.589, 22.72], [8.445, 2.085, 22.912], [5.676, 7.337, 24.678], [1.246, 9.014, 20.758], [0.473, 9.087, 22.718], [7.559, 6.96, 17.296], [10.411, 5.201, 13.277], [6.973, 5.583, 24.304], [5.723, 9.087, 22.719], [1.984, 7.111, 20.831], [9.81, 3.995, 21.086], [8.118, 3.833, 24.727], [5.625, 2.133, 20.533], [4.065, 7.619, 14.637], [7.978, 6.828, 13.921], [6.155, 5.55, 17.471], [7.044, 0.417, 13.546], [1.829, 0.527, 20.59], [7.279, 1.258, 19.417], [9.615, 5.897, 15.873], [4.936, 10.24, 17.789], [2.924, 8.948, 19.495], [0.006, 9.18, 19.231], [7.165, 8.911, 15.791], [9.903, 7.927, 17.23], [1.791, 5.394, 15.466], [1.489, 4.745, 13.721], [9.269, 2.868, 15.807], [10.01, 5.595, 18.809], [8.655, 7.486, 15.609], [1.216, 2.838, 13.897], [3.808, 2.412, 15.994], [8.881, 0.408, 19.213]]}, "structure_after_r2SCAN": {"cell_angstrom": [10.5, 10.5, 30.0], "elements": "O Si Si O O Si Si O O Si O O Si O O O O O Si O O O O O O O O O Si O O Si O O O Si Si O O O Si O O O Si O O Si O O Si Si Si O Si O O O O Si O O Si Si Si O Si Si O O O O O O Hf O Hf Hf O O O O Hf Hf O Hf O O O O O O Hf Hf O O Hf Hf O O Hf O O Hf Hf O O O O Hf Hf O O Hf O O Hf O O O O O Hf O O Hf O Hf O Hf O O O O Hf O O O Hf O O O O Hf Cs O Nb Cs O O O O O O O O O Nb Cs O Nb O Cs Nb", "tags": "01110100000101101000111101010101000000001111011110100011100101011101100111221122212122111222121122112212222111121121112212121211122222121122112111111111111111111111", "positions_angstrom": [[0.079, 10.281, 7.625], [9.95, 2.605, 10.264], [8.537, 7.023, 12.408], [0.724, 3.499, 9.742], [1.404, 2.57, 7.421], [7.078, 3.232, 9.062], [5.028, 10.358, 6.989], [2.867, 2.865, 5.311], [10.083, 4.404, 7.644], [9.795, 4.608, 6.033], [2.537, 8.238, 8.393], [8.557, 3.213, 9.728], [1.362, 2.436, 5.799], [1.569, 8.776, 12.622], [6.468, 10.066, 10.734], [9.0, 10.304, 5.466], [7.829, 8.412, 11.886], [5.268, 10.115, 8.568], [1.043, 3.939, 8.221], [8.203, 4.44, 5.682], [0.54, 9.023, 10.074], [7.967, 5.814, 11.481], [2.129, 1.624, 11.783], [1.461, 6.899, 10.359], [4.459, 1.349, 6.685], [10.721, 0.485, 13.302], [0.972, 0.906, 5.409], [6.668, 7.401, 9.832], [0.024, 10.211, 5.987], [4.08, 3.336, 11.255], [4.045, 9.175, 6.456], [5.521, 0.552, 9.866], [6.815, 3.069, 7.465], [0.403, 8.743, 5.466], [2.076, 5.134, 7.826], [9.358, 0.05, 8.677], [3.682, 5.298, 8.048], [0.218, 3.483, 5.272], [10.279, 6.094, 5.583], [7.656, 1.917, 5.346], [6.641, 5.917, 10.555], [1.822, 9.924, 15.11], [10.045, 7.332, 12.012], [4.154, 0.804, 10.621], [0.621, 7.326, 6.206], [3.798, 5.378, 9.646], [4.494, 1.552, 13.203], [7.381, 8.779, 10.367], [8.523, 9.289, 9.32], [2.228, 7.192, 5.995], [0.855, 9.588, 13.897], [4.264, 2.882, 6.157], [7.805, 0.562, 6.211], [8.265, 0.832, 7.756], [0.86, 1.851, 12.71], [6.264, 1.977, 9.676], [6.555, 4.723, 9.461], [6.435, 10.212, 6.207], [4.238, 3.925, 7.414], [4.0, 4.932, 11.195], [4.31, 6.599, 7.294], [2.91, 5.391, 12.321], [3.308, 7.849, 7.004], [3.767, 1.822, 11.846], [1.138, 7.867, 9.049], [9.933, 1.059, 9.789], [7.058, 3.302, 5.894], [0.81, 8.029, 11.388], [5.377, 5.734, 11.569], [5.545, 3.432, 5.277], [0.199, 7.421, 7.791], [10.129, 2.55, 11.881], [10.406, 7.444, 20.874], [10.134, 8.697, 14.457], [4.881, 3.961, 23.093], [1.0, 3.964, 24.568], [6.83, 9.046, 17.516], [4.079, 0.531, 19.047], [6.297, 5.716, 22.61], [3.767, 5.711, 22.805], [3.441, 0.46, 24.616], [10.305, 2.47, 18.982], [7.545, 2.21, 24.194], [1.388, 5.581, 20.449], [9.018, 5.712, 22.806], [7.546, 9.21, 24.194], [2.34, 3.853, 20.419], [4.985, 2.288, 18.864], [5.884, 5.304, 15.837], [8.69, 7.46, 24.617], [6.25, 3.964, 24.565], [6.294, 2.214, 22.608], [1.301, 6.39, 17.03], [2.296, 9.209, 24.195], [7.625, 3.785, 20.512], [5.37, 5.347, 18.79], [2.296, 5.71, 24.196], [4.883, 7.461, 23.095], [2.54, 0.676, 17.697], [8.084, 6.196, 19.705], [2.296, 2.21, 24.194], [1.0, 0.464, 24.567], [10.055, 0.376, 17.323], [10.133, 3.961, 23.094], [10.132, 7.463, 23.094], [0.999, 7.466, 24.57], [1.045, 2.215, 22.61], [7.907, 4.277, 17.648], [10.205, 0.59, 20.869], [3.994, 7.16, 19.119], [9.482, 7.587, 19.101], [3.768, 9.21, 22.806], [5.519, 7.563, 17.679], [9.093, 4.171, 19.314], [8.691, 0.46, 24.616], [5.154, 3.95, 21.052], [1.365, 9.761, 17.116], [8.306, 9.269, 18.95], [3.441, 7.458, 24.618], [3.767, 2.213, 22.804], [2.517, 5.834, 18.565], [9.018, 9.212, 22.805], [6.361, 5.508, 20.613], [3.442, 3.96, 24.619], [5.165, 7.143, 20.769], [10.132, 0.462, 23.092], [5.115, 0.596, 20.885], [1.203, 2.302, 20.553], [2.453, 7.979, 17.035], [4.881, 0.462, 23.093], [6.249, 0.465, 24.566], [1.047, 5.716, 22.611], [9.018, 2.212, 22.804], [6.249, 7.464, 24.569], [1.791, 9.149, 20.648], [1.046, 9.214, 22.61], [8.034, 7.076, 17.257], [10.632, 5.245, 13.273], [7.546, 5.71, 24.195], [6.296, 9.214, 22.611], [2.518, 7.238, 20.72], [10.349, 4.12, 20.974], [8.692, 3.96, 24.618], [6.162, 2.261, 20.419], [4.406, 7.786, 14.621], [8.21, 6.822, 13.958], [6.611, 5.668, 17.388], [7.209, 0.462, 13.511], [2.366, 0.666, 20.454], [7.81, 1.395, 19.274], [10.035, 5.941, 15.842], [5.469, 10.364, 17.691], [3.462, 9.072, 19.387], [0.541, 9.285, 19.116], [7.64, 9.035, 15.73], [10.386, 8.022, 17.124], [2.168, 5.447, 15.383], [1.704, 4.76, 13.704], [9.34, 2.9, 15.641], [10.518, 5.723, 18.72], [9.074, 7.518, 15.574], [1.362, 2.859, 13.903], [4.159, 2.619, 15.988], [9.41, 0.535, 19.099]]}, "run_times": ["melt and quench of 2 cells with the learned potential PET-MAD, 64 runs (164 atoms): 2,175 to 7,073 s each on 4 vCPUs (AMD EPYC, Intel Xeon).", "r²SCAN relaxation, 127 runs (164 atoms): 113 to 1,420 s each on 16 vCPUs (AMD EPYC, Intel Xeon).", "HSE06 single point, 4 runs (164 atoms): 481 to 994 s each on 16 vCPUs (AMD EPYC, Intel Xeon)."]}